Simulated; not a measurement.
{"property": "XPS core-level shifts at a defect", "host": "monoclinic HfO₂", "formula": "HfO2", "space_group": "P2_1/c", "defect": "an interstitial Rh", "symbol": "Rh_i(-1)", "charge": -1, "series": ["Core-level shifts of Rh in monoclinic HfO₂", "Core-level shifts of the host's atoms around an interstitial guest in monoclinic HfO₂"], "method": "Every value is calculated by DFT, and not measured, in the plane-wave PAW program VASP 6.6.1. The cell has 144 sites, on a lattice from r²SCAN in our DFT code, with one mean-value k-point, a cutoff of 410 eV and the PAW files Hf_sv_GW, O and Rh_pv. The start is the lowest state of this charge in an earlier search of many sites, shapes and spins, in r²SCAN and HSE06. Its relaxation is in the meta-GGA r²SCAN, as a closed shell. That state's bonds, charges and core levels are used to choose at most three atoms, within 5.5 Å of the defect. On that structure, r²SCAN, the screened hybrid HSE06 and the GGA PBEsol give each one's binding energy as the difference of two total energies (ΔSCF), without and with a whole core hole. Its electron leaves the cell, the valence electrons relax, and the atoms and the other core electrons are held. The hole has no spin, and there is no spin–orbit coupling. Such an energy holds a constant of the PAW file, so only its shift is given, from a reference in the same supercell. Our own code aligns each cell with the perfect one by its far atoms' core levels, and takes out the potential of a charged defect's images, as Kumagai and Oba's point charges (Phys. Rev. B 89, 195205) in the crystal's calculated static permittivity. Bader charges are from critic2, with the smooth valence density summed in the whole density's basins, so they can differ from all-electron ones. The warm-ups start from neutral atoms' density, which in a charged cell draws a harmless warning from VASP's mixer (BRMIX).", "definitions": "A positive shift is to a higher binding energy. It's that between two peaks of one sample, with one Fermi level, in the limit of few defects. A defect that moves the Fermi level also moves all the peaks together, which isn't counted. A charged defect's own potential is counted, with no screening by free carriers or by a nearby defect of the other sign. The initial-state part is from the Kohn–Sham core level in the ground state, and the screening part is the rest, which is negative where the electrons screen the hole better than at the reference. The final state is the one that an SCF with a closed shell reached, and there are no satellites, widths or intensities. Few atoms lie beside a dilute defect, so a shift doesn't show that its peak could be seen. A small v is a vacancy.", "lab_check": "This method missed its lab check, whose mark was a mean miss of 25%. On 36 shifts of a host's atom with one or two known bonds changed, r²SCAN's mean miss was 0.63 eV, or 56% of the measured shifts' mean size (59% in HSE06 and 52% in PBEsol). Of the 34 that were measured at 0.3 eV or more, it gave 33 the right sign and 1 almost no shift, but it gave the smaller shift of Si–H in silicon the wrong sign. All are lines of O, C, Si, Ge or As, so no metal's line was checked, and none was measured at a lone defect in a bulk crystal. They are of the same bond at a surface, at an interface or in a film, where its strain, screening and charge differ. Our shift was too large in 13 of the 14 where our defect was charged (mostly O–H), and too small in 15 of the 22 where it was neutral. On 6 shifts between two forms of a guest, mostly in heavily doped or implanted samples, r²SCAN's mean miss was 2.55 eV (89%), with every sign right. Most of that miss is from two shifts in SiO₂ between forms of opposite charge, which it made about 2.5 times too large.", "known_error": "In our tests in r²SCAN, a cell about twice as large moved 35 shifts at 16 charged defects by a mean 0.02 eV (1.5% of their mean size) and at most 0.08, and 12 shifts at 6 neutral ones by a mean 0.04 eV (6%) and at most 0.15, at a deep defect in silicon. A cutoff of 600 eV with harder PAW files for the light elements moved 20 shifts by a mean 0.01 eV (0.7%). Like atoms' core levels in the perfect cells differ by up to 0.04 eV, and mostly by under 0.01, so a shift of under 0.1 eV means little. Searching 47 defects again, with three times the random moves, found a state that was over 0.1 eV lower at 5 of their 154 stable charges (3%), all in oxides.", "notes": ["In our tests on a few gas molecules, this PAW file for Hf, with its frozen core, made Hf 4f shifts from the HfO₂ molecule's line about 0.3 eV (19%) larger than all-electron ΔSCF's in PySCF."], "lines": [{"line": "Rh 3d", "atom": "Rh1", "which": "the defect's own Rh", "neighbours_in_r²SCAN": "4 O at 2.02 to 2.50 Å and 5 Hf at 2.55 to 2.83 Å", "Bader_charge_in_r²SCAN_e": -0.22, "against": "the line of Rh_Hf(-1) in the same crystal", "shift_eV": {"r²SCAN": -3.7, "HSE06": -4.43, "PBEsol": -3.14}, "agreement_between_methods": "The three methods agree on the sign. They span 1.29 eV, or 34% of their mean size.", "parts_in_r²SCAN_eV": {"initial_state": -2.94, "screening": -0.76}, "alignment_and_images_included_in_r²SCAN_eV": 0.18, "reference_sites_in_r²SCAN": [{"neighbours": "6 O at 1.98 to 2.23 Å", "Bader_charge_e": 1.38}]}, {"line": "O 1s", "atom": "O2", "which": "the O whose bonds the defect changes most, or one of several such, which is on or near a site of its own, 2.0 Å from the nearest part of the defect", "neighbours_in_r²SCAN": "1 Rh at 2.02 Å and 3 Hf at 2.10 to 2.19 Å", "Bader_charge_in_r²SCAN_e": -1.21, "against": "the line of O on the same kind of site in the perfect crystal", "shift_eV": {"r²SCAN": 0.23, "HSE06": 0.24, "PBEsol": 0.32}, "shift_from_the_mean_line_of_all_its_sites_eV": {"r²SCAN": -0.01, "HSE06": -0.02, "PBEsol": 0.08}, "agreement_between_methods": "The three methods agree on the sign. They span 0.09 eV, or 34% of their mean size.", "parts_in_r²SCAN_eV": {"initial_state": 0.5, "screening": -0.27}, "alignment_and_images_included_in_r²SCAN_eV": -0.04, "reference_sites_in_r²SCAN": [{"share": 0.5, "neighbours": "4 Hf at 2.14 to 2.25 Å", "Bader_charge_e": -1.35, "shift_from_the_mean_eV": 0.24}, {"is_this_atom's": true, "share": 0.5, "neighbours": "3 Hf at 2.04 to 2.14 Å", "Bader_charge_e": -1.29, "shift_from_the_mean_eV": -0.24}]}, {"line": "Hf 4f", "atom": "Hf9", "which": "the Hf whose bonds the defect changes most, or one of several such, which is on or near a site of its own, 2.7 Å from the nearest part of the defect", "neighbours_in_r²SCAN": "7 O at 2.10 to 2.30 Å and 1 Rh at 2.71 Å", "Bader_charge_in_r²SCAN_e": 2.53, "against": "the line of Hf in the perfect crystal", "shift_eV": {"r²SCAN": -0.8, "HSE06": -0.87, "PBEsol": -0.7}, "agreement_between_methods": "The three methods agree on the sign. They span 0.17 eV, or 22% of their mean size.", "parts_in_r²SCAN_eV": {"initial_state": -0.43, "screening": -0.37}, "alignment_and_images_included_in_r²SCAN_eV": -0.03, "reference_sites_in_r²SCAN": [{"neighbours": "7 O at 2.04 to 2.25 Å", "Bader_charge_e": 2.65}]}], "structure_in_r²SCAN": {"shape": "One Rh lies between the sites, with 4 O at 2.02 to 2.50 Å and 5 Hf at 2.55 to 2.83 Å.", "largest_force_eV_per_Å": 0.03, "triplet_above_the_closed_shell_at_this_structure_and_k_point_eV": 2.27, "nearest_and_most_shifted_atoms": {"columns": "atom, x, y and z (Å from the defect's middle), Bader charge (e), and initial-state shift (eV; Hf 4f, O 1s and Rh 3d) from its own site in the perfect crystal, or for one of the defect's own atoms from its reference", "rows": ["Rh1 0.000 0.000 0.000 -0.22 -2.94", "O2 0.837 1.441 -1.150 -1.21 +0.50", "O3 -1.630 -0.977 0.930 -1.31 +0.39", "O4 1.386 -1.712 -0.135 -1.27 +0.07", "O5 -1.294 -1.173 -1.796 -1.34 -0.24", "Hf6 2.439 0.097 -0.747 +2.50 -0.38", "Hf7 -0.992 0.562 2.364 +2.54 -0.42", "Hf8 -0.540 -2.602 -0.339 +2.56 -0.21", "Hf9 -0.603 2.639 -0.196 +2.53 -0.43", "O10 0.718 -0.607 2.639 -1.30 -0.13", "Hf11 -2.729 0.105 -0.723 +2.58 -0.34", "O12 0.074 2.224 1.802 -1.29 -0.22", "Hf13 -0.124 0.516 -2.882 +2.61 -0.04", "O14 -2.316 1.625 0.763 -1.35 -0.50", "O15 -1.705 1.625 -1.939 -1.36 -0.13", "O16 1.604 -0.565 -2.611 -1.30 -0.13", "Hf17 -3.221 3.109 1.927 +2.64 -0.36"]}, "references": {"Rh_Hf(-1)": "One Rh lies on a 7-fold site of Hf, with 6 O at 1.98 to 2.23 Å."}, "primitive_cell_Å": ["5.1136 0.0000 -0.0068", "0.0000 5.1816 0.0000", "-0.8647 0.0000 5.2237"], "supercell_matrix": [[-1, 2, -1], [1, 2, 1], [2, -1, -1]], "nearest_image_Å": 12.4}, "run_times": ["r²SCAN relaxation in VASP, with core levels and a triplet's single point, 2 runs (144 to 145 atoms): 964 to 1,392 s each on 16 vCPUs (AMD EPYC).", "r²SCAN relaxation of the perfect cell in VASP, with core levels and Bader charges (144 atoms): 341 s on 16 vCPUs (AMD EPYC).", "r²SCAN single point in VASP, and its Bader charges in critic2, 3 runs (144 to 145 atoms): 274 to 1,590 s each on 16 vCPUs (AMD EPYC).", "r²SCAN single points without a core hole and with each, in VASP, from a semilocal warm-up, 4 runs (144 to 145 atoms): 580 to 2,019 s each on 16 vCPUs (AMD EPYC, Intel Xeon).", "HSE06 single point without a core hole, in VASP, from a semilocal warm-up, 3 runs (144 to 145 atoms): 1,096 to 10,280 s each on 16 vCPUs (AMD EPYC, Intel Xeon).", "HSE06 single point with a core hole, in VASP, from a semilocal warm-up, 7 runs (144 to 145 atoms): 1,254 to 2,192 s each on 16 vCPUs (AMD EPYC, Intel Xeon).", "PBEsol single points without a core hole and with each, in VASP, from a semilocal warm-up, 4 runs (144 to 145 atoms): 370 to 624 s each on 16 vCPUs (AMD EPYC).", "PBEsol single point without a core hole, in VASP, from a semilocal warm-up (144 atoms): 222 s on 16 vCPUs (AMD EPYC)."]}